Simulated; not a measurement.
{"formula": "Hf2CuAu", "space_group": "P4mm", "property": "orbital make-up of the electronic states", "method": {"name": "r²SCAN, with Löwdin's projections of the states", "program": "our DFT code", "known_error": "In our tests on 61 crystals, our DFT code and VASP agreed within 0.05 eV on a centre and 1 point on a share nine times in ten, but another choice of orbitals often changes a share by 10 to 60% of itself, and typically moves a centre by 0.1 eV, or by 0.3 for an early metal's d and 0.7 for a metal's p."}, "notes": ["Our DFT code projects the states on free atoms' orbitals, made orthogonal by Löwdin's method, and our own script averages over energy, so counts and shares are approximate.", "A shell's centre is the mean energy of the middle 80% of its filled states, over all its element's atoms, and its marks are the means around their 10% and 90% points. Its count includes its share of the bonds, so a formally empty shell has one too.", "Energies are from the Fermi level, and states are counted down to −12 eV, or −17 for Hf 5d. A shell may have gaps between its marks, so its centre is a mean and needn't be a level. Weight in a distant band can pull a mark far out, and the centre too.", "Densities of states are of both spins, and are converged to about 5%, except beside narrow peaks and in dips. Those at the Fermi level are averaged over about 0.1 eV, so beside a steep edge they take in its tail.", "The rest of the states lies in shells that aren't named, such as most elements' outer s, or in no orbital, as between the atoms. Most metals' empty p shells aren't projected on, so their neighbours' counts and shares take in part of that weight.", "These states are calculated without spin–orbit coupling, which would split Au 5d and Hf 5d."], "values": {"filled_shells": {"Hf 5d": {"electrons_per_atom": 3.1, "centre_eV": -1.95, "lower_mark_eV": -5.4, "upper_mark_eV": -0.4}, "Cu 3d": {"electrons_per_atom": 9.7, "centre_eV": -3.25, "lower_mark_eV": -4.3, "upper_mark_eV": -2.6}, "Au 5d": {"electrons_per_atom": 9.5, "centre_eV": -5.49, "lower_mark_eV": -6.3, "upper_mark_eV": -3.5}}, "states_at_the_fermi_level_per_eV_per_atom": 0.54, "mean_states_per_eV_per_atom_in_ranges_from_the_fermi_level": {"−1.5 to 0 eV": 0.7, "−0.3 to 0 eV": 0.56, "0 to 0.3 eV": 0.44, "0 to 1.5 eV": 0.36}, "shares_at_the_fermi_level_percent": {"Hf 5d": 60, "Au 5d": 2, "Cu 3d": 2, "the rest": 36}, "states_at_the_fermi_level_per_eV_per_atom_of_its_element": {"Hf 5d": 0.64, "Cu 3d": 0.046, "Au 5d": 0.047}}, "structure": {"cell": {"a": 3.376, "c": 6.326}, "sites": [["Hf", "1a", 0, 0, 0], ["Hf", "1b", 0.5, 0.5, 0.303], ["Cu", "1a", 0, 0, 0.5294], ["Au", "1b", 0.5, 0.5, 0.7541]], "relaxed_in": "r²SCAN", "starting_structure": "a calculated one from the Open Quantum Materials Database"}, "ground_state": {"method": "r²SCAN", "program": "our DFT code", "energy_above_hull_meV_per_atom": 17, "magnetic_order": "none"}, "notes_on_the_results": {"notes": ["Within 1.5 eV of the Fermi level the density of states, per eV and atom and averaged over about 0.1 eV, is highest (1.16) at −1.00 eV. It stays above half of that from −1.18 to −0.33 eV. Within 1.5 eV of the Fermi level it is lowest (0.24) at +0.80 eV."]}, "run_times": {"this_property": ["Our DFT code, r²SCAN single point with density of states (4 atoms, 726 k-points, 3,971-point k-mesh for the density of states): 61 s on 4 vCPUs (AMD EPYC)."]}}